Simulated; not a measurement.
{"formula": "Bi2MnF12", "space_group": "P1", "property": "Bader charges", "method": {"name": "r²SCAN+U (U = 1.7 eV on Mn), with Bader's analysis of the density", "program": "our DFT code", "known_error": "In our tests on over 100 crystals, our DFT code's and VASP's mean charges of an element differed by 0.01 e in the median, and by about 0.3 e at most, in perchlorates, where our DFT code's match a calculation with all the electrons."}, "notes": ["Sites are numbered by element in the order of the structure's list, and are given only where an element's atoms differ by 0.05 e or more.", "A Bader charge is not an oxidation state: in a salt it's usually smaller, and in an alloy it also counts how the atoms share the space.", "Our own script averages the atoms' charges, and gives any maximum of the density on a bond between two like atoms of a non-metal or metalloid to those atoms.", "The values leave out spin–orbit coupling.", "The remaining notes are on the crystal's structure and ground state.", "In our tests on five chlorides and bromides, the gap in r²SCAN with a U was up to 1.5 eV too narrow. We have tested no fluoride, whose gap may be several eV too narrow.", "r²SCAN+U can choose the wrong magnetic order, or give one to a crystal that really has none."], "caution": "The crystal's structure or ground state is in some doubt; see the notes after the results.", "values": {"mean_charges_e": {"Bi": 2.66, "Mn": 2.28, "F": -0.63}, "charges_of_unlike_sites_e": {"Bi1": 2.32, "Bi2": 3.01, "F1": -0.65, "F2": -0.64, "F3": -0.69, "F4": -0.56, "F5": -0.63, "F6": -0.69, "F7": -0.63, "F8": -0.66, "F9": -0.57, "F10": -0.66, "F11": -0.61, "F12": -0.61}, "mean_basin_volumes_Å3": {"Bi": 14.4, "Mn": 6.3, "F": 13.8}}, "structure": {"cell": {"a": 5.171, "b": 5.176, "c": 8.285, "alpha": 101.7, "beta": 97.57, "gamma": 108.77}, "sites": [["Bi", "1a", 0, 0, 0], ["Bi", "1a", 0.3809, -0.0401, 0.6522], ["Mn", "1a", 0.7003, 0.5283, 0.3178], ["F", "1a", 0.0134, 0.7588, 0.7196], ["F", "1a", 0.0876, 0.6926, 0.4176], ["F", "1a", 0.1988, 0.7416, 0.0536], ["F", "1a", 0.2312, 0.2201, 0.5634], ["F", "1a", 0.3335, 0.3553, 0.2193], ["F", "1a", 0.3668, 0.208, 0.8892], ["F", "1a", 0.5128, 0.7297, 0.7919], ["F", "1a", 0.6026, 0.7725, 0.4848], ["F", "1a", 0.6736, 0.2853, 0.4384], ["F", "1a", 0.754, 0.796, 0.1992], ["F", "1a", 0.7855, 0.313, 0.1558], ["F", "1a", 0.7799, 0.2187, 0.7466]], "relaxed_in": "r²SCAN+U (U = 1.7 eV on Mn)", "starting_structure": "a calculated one from the Open Quantum Materials Database"}, "ground_state": {"method": "r²SCAN+U", "program": "our DFT code", "energy_above_hull_meV_per_atom": 28, "magnetic_order": "ferromagnetic", "kind_of_order_is_decided_in_this_method": false}, "notes_on_the_results": {"notes": ["The remaining notes are on the crystal's structure and ground state.", "The crystal's relaxation moved far from the starting structure.", "Learned potentials relaxed some other structures of this formula and put them higher, and DFT didn't calculate them, so one may still be lower.", "The magnetic order is undecided, since the lowest states are too close to rank with confidence.", "The gap depends on the order: in r²SCAN+U and on the same k-points, another state, with opposed spins and no net moment, has a gap that is 0.05 eV wider."]}, "run_times": {"this_property": ["Our DFT code, r²SCAN+U single point with Bader charges (15 atoms, 196 k-points, spin-polarised): 58 s on 16 vCPUs (AMD EPYC)."]}}